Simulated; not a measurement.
{"formula": "YCu", "space_group": "Pm-3m", "property": "relaxed structure and ground state", "method": {"name": "r²SCAN", "program": "VASP 6.6.1", "in_general": "The crystal is relaxed with density functional theory in VASP, a plane-wave PAW code, using r²SCAN, a meta-GGA functional, with spin. DFT starts from a learned potential's guess (PET-MAD or PET-OMat) where that lies near the starting structure, and from the starting structure too where the guess goes far. A few collinear magnetic orders are tried wherever a moment survives, and the relaxation keeps the starting symmetry unless such an order lowers it. All this is at 0 K, for perfectly ordered crystals, without zero-point energy, spin–orbit coupling, a Hubbard U or long-range dispersion forces. VASP gives the energies, forces and stresses, and our own optimiser moves the atoms and the cell, with the stress corrected for the finite cutoff."}, "structure": {"cell": {"a": 3.464}, "sites": [["Y", "1a", 0, 0, 0], ["Cu", "1b", 0.5, 0.5, 0.5]], "relaxed_in": "r²SCAN", "starting_structure": "a calculated one from the Materials Project", "before_relaxation": {"space_group": "Pm-3m", "cell": {"a": 3.458}, "sites": [["Y", "1a", 0, 0, 0], ["Cu", "1b", 0.5, 0.5, 0.5]]}}, "values": {"volume_Å3_per_atom": 20.79, "density_g_per_cm3": 6.09, "formation_energy_eV_per_atom": -0.223, "cohesive_energy_eV_per_atom": 4.24, "band_gap_eV": 0.0, "magnetic_order": "none"}, "notes_on_the_results": {"notes": ["Relaxed YCu: space group Pm-3m, 2 atoms in the primitive cell, 20.79 Å³ per atom, 6.09 g/cm³", "Neighbours: Y has 8 Cu at 3.00 Å and 6 Y at 3.46 Å. Cu has 8 Y at 3.00 Å and 6 Cu at 3.46 Å.", "Formation energy: −0.223 eV per atom, from hcp Y (space group P6_3/mmc, ferromagnetic in r²SCAN, unlike the real metal; the moments lower it by about 40 meV per atom) and fcc Cu (space group Fm-3m).", "Cohesive energy: 4.24 eV per atom, from free atoms. The elements' own are Y 4.13, Cu 3.89.", "Magnetism: no moments. No lower state came from starting with parallel spins.", "Band gap (r²SCAN): none, so it is a metal. The density of states at the Fermi level, averaged over about 0.1 eV, is 0.54 per eV per atom."]}, "run_times": {"this_calculation": ["VASP, r²SCAN single point, 3 runs (2 atoms, light settings): from 17 s (11×11×11 k-mesh) to 3.2 min (11×11×11 k-mesh, spin-polarised) on 16 vCPUs (Intel Xeon), summing to 4.0 min.", "The learned potential PET-OMat, finite-difference Hessian to precondition DFT's relaxation, 2 runs (2 atoms): 9 s each on 4 vCPUs (Intel Xeon).", "VASP, r²SCAN relaxation, 2 runs (2 atoms, 3 steps): 64 s (1,024 k-points) and 78 s (2,916 k-points) on 16 vCPUs (Intel Xeon).", "VASP, r²SCAN single point with band energies (2 atoms, 11×11×11 k-mesh, bands at 118 k-points): 28 s on 16 vCPUs (Intel Xeon).", "Together these used 1.8 vCPU-hours."]}}